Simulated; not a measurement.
{"title": "HCl replacing OH on (*Ge)₂(*GeH)Si(OH), on Si₀.₅Ge₀.₅(100), with OH on each dimer's Si and H on its Ge, on alternate sides of the row, at site 4", "sort": "exchange of an end group", "process": "chemical etching, by neutral molecules or atoms in a vacuum, with no ions, light or solvent", "equation": "(*Ge)₂(*GeH)Si(OH) + HCl(g) → (*Ge)₂(*GeH)SiCl + H₂O(g)", "notation": "A star marks an atom that is bound to the rest of the solid, a dot a dangling bond, and (g) one molecule or atom in the gas.", "surface": "Si₀.₅Ge₀.₅(100), with OH on each dimer's Si and H on its Ge, on alternate sides of the row.", "molecules": ["HCl, hydrogen chloride"], "series": [{"series": "A molecule breaks one of a surface atom's bonds (the proton's relay: none; the surface: Si₀.₅Ge₀.₅(100), with OH on each dimer's Si and H on its Ge, on alternate sides of the row; the site: 4; the bond: to OH; the atom's end groups: (OH); the atom's bonds to the solid: 3)", "what_changes": "the etchant", "here": "HCl"}, {"series": "A molecule breaks one of a surface atom's bonds (the etchant: HCl; the proton's relay: none; the atom's end groups: (OH); the atom's bonds to the solid: 3; the kind of bond: an end group's)", "what_changes": "the surface and its site", "here": "Si₀.₅Ge₀.₅(100), with OH on each dimer's Si and H on its Ge, on alternate sides of the row; site 4; (*Ge)₂(*GeH)Si(OH); bond to OH"}], "method": {"slab": "The slab was cut from the bulk crystal, with 7 atomic layers and an H-capped back. The lowest 2 layers and their H are held. The best arrangements from annealing with the learned potential PET-MAD-S were at most 0.01 eV lower in DFT. For this record DFT relaxed all but the 32 held atoms of the slab's 84 (Ge₂₈Si₂₈H₂₄O₄), in a periodic cell of 11.07 by 11.07 Å at 90° (1.22 nm²) that is 27.5 Å high. The cell's sides and the held atoms' places were set beforehand, with our DFT code, another plane-wave PAW code.", "dft": "Plane-wave PAW DFT in VASP 6.6.1, with a cutoff of 500 eV, a 2×2 mesh of k-points shifted from Γ by 0.5 and 0.5 of a step, Gaussian smearing of 0.01 eV and a dipole correction. Each gas is one molecule in a box, at the same cutoff. The PAW datasets are VASP's Cl_h, Ge_GW, H_GW, O_GW_new and Si, whose projectors are applied in real space on slabs. Structures were converged on r²SCAN+rVV10's own forces, to 0.03 eV/Å unless a doubt says otherwise, by our optimiser, in which a learned potential only chooses the next point. Each energy is then a single point from a fresh start, with its total moment held at a whole number. Where a closed shell on a slab had orbitals that polarise easily, or a narrow gap, a start with opposed moments was tried too, and a triplet if that won, if the gap was narrow or, in r²SCAN+rVV10, if one atom had filled and empty levels close together. A molecule with a small gap was tried at other total moments. Other methods began from r²SCAN+rVV10's moments, and on a slab kept an open shell's total. The lowest state is given, and that search can miss a lower one. The values in HSE06-D3(BJ), rev-vdW-DF2 and RPBE are such single points on r²SCAN+rVV10's structures, and not those methods' own minima or saddles. RPBE has no dispersion term, so can put a state that dispersion binds, as it does a large adsorbed molecule, far too high. Short launches in RPBE start each run, seed its spins, and print the charges of r²SCAN+rVV10's orbitals, which they then hold still. Their energies and forces, of which VASP can warn, aren't used. HSE06's exact exchange is on VASP's coarser grid (PRECFOCK = Fast), which by an estimate puts about 1% of such cases off by 0.02 to 0.05 eV, or over 10% of a small value.", "search": "Paths were searched with the potential PET-MAD (PET-MAD-S 1.6, learned from r²SCAN without spin), with D3(BJ) added. From 1 choice of reacting atoms it relaxed 209 poses with the bonds half made, tried to climb from 27 of them to saddles, and drove the bonds from 16 other starts, and found 22 paths, repeats included. 5 of the lowest paths were then tried in DFT. The record gives one that runs downhill from the gas if there is one, and otherwise the lowest, preferring those without side reactions. Each saddle has a negative curvature in DFT, and was followed down on both sides. A lower path, or another reaction altogether, may exist. Any barrier between the gas and the path's start wasn't searched for in DFT. Beside those counts, a second search from 38 new starts, with another learned potential, offered DFT two further paths. The lowest product was also sought by a second search, from new starts.", "clusters": "A value “on a cluster” is the slab's in HSE06-D3(BJ), plus the named method's less HSE06-D3(BJ)'s on H11ClGe3OSi, which is cut from each structure around the reacting atoms, with H on its 8 cut bonds. A gas is its own cluster. Those runs are PySCF's, all-electron and scalar-relativistic (X2C), with density fitting and no counterpoise correction. The functionals are in x2c-TZVPPall with added diffuse functions, and the VV10 and rVV10 terms are evaluated on densities that were converged without them. CCSD(T) is on restricted Hartree–Fock orbitals in x2c-TZVPPall, with a frozen core, and without the empty natural orbitals that MP2 and HSE06 hardly fill. MP2 adds those orbitals and the step to x2c-QZVPPall with diffuse functions, without extrapolating. Whatever the cluster leaves out, such as most of a molecule's binding by dispersion, stays the hybrid's. As a test of the cut, the change from r²SCAN+rVV10 to HSE06-D3(BJ) in the barrier differs by 0.00 eV between cluster and slab, or 0% of that value. In six steps of deposition, ωB97M-V's values on a cluster lay a mean 0.07 eV (6%) from its values on the whole slab in our DFT code, mostly binding more, and 0.19 eV (25%) for one adsorption.", "zero_point_terms": "They are harmonic, from the vibrations of 9 atoms at and around the reacting bonds, with all the others held. DFT's are from central differences of 0.03 Å, which soften the turning of an X–H, so that a free H₂'s or HF's reads up to about 200i cm⁻¹. "}, "known_errors": ["Where 17 saddles from the same search were set against experiments, mostly for small molecules on silicon and metals, r²SCAN+rVV10's energy from the gas was off by 0.38 eV on average (70% of their mean size), and too low in 16. Against seven measured activation energies of eliminations from silanes, halodisilanes and germanes in the gas, r²SCAN+rVV10 with zero-point terms was off by 0.18 eV on average (8%), and missed our mark on the changes between like reactions (0.28 eV off, or about 100% of their mean size). On those molecules ωB97M-V (7%) and CCSD(T) (5%) met our marks. The highest step of one atom's removal didn't predict the measured activation energies of eight whole etches of Si and SiO₂, and missed our mark. Three of those, all by halogens or their atoms, had a stage for which no path to a stable product was found, and the other five were off by 0.8 eV on average (about 80%). These checks, and any counts of repeated searches, are from calculations in our DFT code, another code. The quickest 26 of 28 steps that were searched afresh in both codes had the same sort of outcome, though in one a search found only a part of the path. Their r²SCAN+rVV10 barriers and other energies differed by a mean 0.018 eV (under 2%), and by at most 0.05 eV but for two reaction energies (0.13 and 0.28 eV), whose searches probably found different products. The other 2 weren't compared.", "In a random 44 steps with a whole barrier, a harder search from another seed moved that by a mean 0.04 eV (3%), and lowered no highest saddle by over 0.05 eV, but in two it found only a barrier 0.3 or 0.5 eV (5 or 48%) higher. Of eight with a partial or stray path, it lowered one by 1.05 eV (75% of those barriers' mean). Of 11 with no barrier, it gave a saddle in one. ", "Energies are electronic ones, extrapolated to no smearing, with no zero-point, thermal or entropy terms and no spin–orbit coupling. They hold for this slab and coverage, and the slab's size wasn't varied for this case."], "doubts": ["The alloy is one random arrangement, with each layer half Ge and every dimer Si–Ge, whereas Ge gathers at a real face."], "reacting_bonds": {"mechanism_searched": "The reacting Si atom gains Cl, and the O atom from which it parts gains H.", "site_and_mechanism": "directly", "bonds_to_form": ["Si53–Cl85", "O79–H86"], "bonds_to_break": ["Cl85–H86", "Si53–O79"]}, "outcome": "One saddle was found on the path.", "values": [{"quantity": "barrier", "definition": "The energy of the saddle less that of the path's start.", "eV": {"r²SCAN+rVV10": 0.78, "CCSD(T) on a cluster": 0.92, "HSE06-D3(BJ)": 0.8, "rev-vdW-DF2": 0.69, "RPBE": 0.93, "ωB97M-V on a cluster": 0.8}, "agreement": "The slab's 3 methods with dispersion span 0.11 eV, or 14% of r²SCAN+rVV10's value.", "zero_point_term_to_add_eV": {"r²SCAN+rVV10": 0.07}}, {"quantity": "saddle's energy from the gas", "definition": "The energy of the saddle less that of the reactants apart. It's negative where the saddle lies below the gas's level.", "eV": {"r²SCAN+rVV10": 0.32, "CCSD(T) on a cluster": 0.53, "HSE06-D3(BJ)": 0.33, "rev-vdW-DF2": 0.24, "RPBE": 0.81, "ωB97M-V on a cluster": 0.4}, "agreement": "The slab's 3 methods with dispersion agree on the sign, and span 0.09 eV, or 28% of r²SCAN+rVV10's value. RPBE, without dispersion, has the same sign as r²SCAN+rVV10.", "zero_point_term_to_add_eV": {"r²SCAN+rVV10": 0.14}}, {"quantity": "reverse barrier", "definition": "The energy of the saddle less that of the path's end.", "eV": {"r²SCAN+rVV10": 0.97, "CCSD(T) on a cluster": 1.12, "HSE06-D3(BJ)": 1.03, "rev-vdW-DF2": 0.89, "RPBE": 0.97, "ωB97M-V on a cluster": 1.03}, "agreement": "The slab's 3 methods with dispersion span 0.14 eV, or 14% of r²SCAN+rVV10's value.", "zero_point_term_to_add_eV": {"r²SCAN+rVV10": 0.0}}, {"quantity": "adsorption energy", "definition": "The energy of the path's start less that of the reactants apart. It's negative where the gas binds, before it reacts. Only places near the reacting sites were searched.", "eV": {"r²SCAN+rVV10": -0.46, "CCSD(T) on a cluster": -0.39, "HSE06-D3(BJ)": -0.46, "rev-vdW-DF2": -0.45, "RPBE": -0.12, "ωB97M-V on a cluster": -0.41}, "agreement": "The slab's 3 methods with dispersion agree on the sign, and span 0.01 eV, or 2% of r²SCAN+rVV10's value. RPBE, without dispersion, has the same sign as r²SCAN+rVV10.", "zero_point_term_to_add_eV": {"r²SCAN+rVV10": 0.06}}, {"quantity": "reaction energy", "definition": "The energy of the products apart less that of the reactants apart. It's negative where the step releases energy. The surface after was relaxed from this path's end, and may not be in its lowest form.", "eV": {"r²SCAN+rVV10": -0.2, "CCSD(T) on a cluster": -0.21, "HSE06-D3(BJ)": -0.3, "rev-vdW-DF2": -0.24, "RPBE": -0.22, "ωB97M-V on a cluster": -0.23}, "agreement": "The slab's 3 methods with dispersion agree on the sign, and span 0.10 eV, or 50% of r²SCAN+rVV10's value. RPBE, without dispersion, has the same sign as r²SCAN+rVV10.", "zero_point_term_to_add_eV": {"r²SCAN+rVV10": 0.06}}, {"quantity": "reaction energy before anything leaves", "definition": "The energy of the path's end less that of the reactants apart.", "eV": {"r²SCAN+rVV10": -0.65, "CCSD(T) on a cluster": -0.59, "HSE06-D3(BJ)": -0.69, "rev-vdW-DF2": -0.65, "RPBE": -0.17, "ωB97M-V on a cluster": -0.63}, "agreement": "The slab's 3 methods with dispersion agree on the sign, and span 0.04 eV, or 6% of r²SCAN+rVV10's value. RPBE, without dispersion, has the same sign as r²SCAN+rVV10.", "zero_point_term_to_add_eV": {"r²SCAN+rVV10": 0.14}}, {"quantity": "desorption energy of what leaves", "definition": "The energy of the products apart less that of the path's end. It includes the surface's relaxation afterwards, and no barrier to it was searched for.", "eV": {"r²SCAN+rVV10": 0.44, "CCSD(T) on a cluster": 0.38, "HSE06-D3(BJ)": 0.39, "rev-vdW-DF2": 0.41, "RPBE": -0.05, "ωB97M-V on a cluster": 0.41}, "agreement": "The slab's 3 methods with dispersion agree on the sign, and span 0.05 eV, or 11% of r²SCAN+rVV10's value. RPBE, without dispersion, has the opposite sign to r²SCAN+rVV10.", "zero_point_term_to_add_eV": {"r²SCAN+rVV10": -0.07}}], "rate_constants": {"about": "log₁₀ of rates in s⁻¹ over one saddle at one site, by harmonic transition-state theory. Each takes its method's energies, and r²SCAN+rVV10's quantum vibrations of the atoms that the zero-point terms cover, with those under 50 cm⁻¹ raised to that. The spread is that of the methods with dispersion. It isn't the whole error, since tunnelling, other paths, anharmonic motion and the other atoms' entropy are left out. None is given where a barrier is too low for the theory, or from a molecule that the method binds by under 3kT. They haven't been checked against measurements, and aren't rates of growth or etching.", "tables": [{"of": "From the gas over the saddle. It's for a free site and an ideal gas at 1 Torr, and holds while adsorbed molecules mostly desorb again. None is given where they would mostly fill the site.", "rates": [{"celsius": 25, "log10_per_second": {"r²SCAN+rVV10": -5.2, "CCSD(T) on a cluster": -8.7, "HSE06-D3(BJ)": -5.4, "rev-vdW-DF2": -3.8, "RPBE": -13.4, "ωB97M-V on a cluster": -6.4}, "spread_in_decades": 4.9}, {"celsius": 250, "log10_per_second": {"r²SCAN+rVV10": -1.9, "CCSD(T) on a cluster": -4.0, "HSE06-D3(BJ)": -2.1, "rev-vdW-DF2": -1.2, "RPBE": -6.6, "ωB97M-V on a cluster": -2.7}, "spread_in_decades": 2.8}, {"celsius": 600, "log10_per_second": {"r²SCAN+rVV10": -0.2, "CCSD(T) on a cluster": -1.4, "HSE06-D3(BJ)": -0.2, "rev-vdW-DF2": 0.3, "RPBE": -3.0, "ωB97M-V on a cluster": -0.6}, "spread_in_decades": 1.7}]}, {"of": "From the path's start over the saddle. The molecule can desorb instead, so this doesn't rank gases by how readily they react.", "rates": [{"celsius": 25, "log10_per_second": {"r²SCAN+rVV10": -2.3, "CCSD(T) on a cluster": -4.6, "HSE06-D3(BJ)": -2.5, "rev-vdW-DF2": -0.7, "RPBE": null, "ωB97M-V on a cluster": -2.6}, "spread_in_decades": 3.9}, {"celsius": 250, "log10_per_second": {"r²SCAN+rVV10": 4.0, "CCSD(T) on a cluster": 2.6, "HSE06-D3(BJ)": 3.8, "rev-vdW-DF2": 4.9, "RPBE": null, "ωB97M-V on a cluster": 3.8}, "spread_in_decades": 2.3}, {"celsius": 600, "log10_per_second": {"r²SCAN+rVV10": 7.3, "CCSD(T) on a cluster": 6.5, "HSE06-D3(BJ)": 7.2, "rev-vdW-DF2": 7.8, "RPBE": null, "ωB97M-V on a cluster": 7.2}, "spread_in_decades": 1.3}]}, {"of": "Backwards from the path's end over the saddle. The molecule can desorb instead, so this doesn't rank gases by how readily they react.", "rates": [{"celsius": 25, "log10_per_second": {"r²SCAN+rVV10": -4.2, "CCSD(T) on a cluster": -6.8, "HSE06-D3(BJ)": -5.2, "rev-vdW-DF2": -2.9, "RPBE": null, "ωB97M-V on a cluster": -5.3}, "spread_in_decades": 3.9}, {"celsius": 250, "log10_per_second": {"r²SCAN+rVV10": 2.8, "CCSD(T) on a cluster": 1.3, "HSE06-D3(BJ)": 2.2, "rev-vdW-DF2": 3.5, "RPBE": null, "ωB97M-V on a cluster": 2.1}, "spread_in_decades": 2.2}, {"celsius": 600, "log10_per_second": {"r²SCAN+rVV10": 6.4, "CCSD(T) on a cluster": 5.5, "HSE06-D3(BJ)": 6.1, "rev-vdW-DF2": 6.8, "RPBE": null, "ωB97M-V on a cluster": 6.0}, "spread_in_decades": 1.3}]}]}, "notes": ["A separate search over sites and conformers found no product of this equation alone that lies more than 0.05 eV below this path's."], "states": {"about": "All of these are r²SCAN+rVV10's, unless a key names another method. An atom's number is its place in the cell, and a bonded neighbour is any atom within about 1.3 times the sum of the covalent radii, which at a saddle can be a mere contact. Energies count from the surface before the step, with any arriving gas far away. An imaginary wavenumber is from DFT's curvature along a direction that the optimiser's model gave, so its size is roughly a lower limit. Stiff vibrations are the harmonic ones above 1300 cm⁻¹, of the atoms around the reacting bonds alone. A slab's gap and edges are those of the whole thin slab at its k-points, surface states and underside included, so they aren't the material's own. Those points omit Γ, so they can overstate even the slab's gap, and serve only to compare states. Where a molecule has no bound empty level, its LUMO is a state of its box. The dipole is the whole cell's, and is positive where its positive end is on top. Bader's charges are left out where their basins were doubtful, and on a slab with covalent bonds between like atoms, where their signs can mislead. Hirshfeld's are on another scale, and are usually several times smaller. ", "in_order": [{"state": "the surface before the step", "is": "a minimum", "lengths_Å": {"Si53–O79": 1.66}, "stiff_vibrations_per_cm": [2059, 3804], "bonded_neighbours_Å": {"Si53": "O79 1.66, Ge46 2.39, Ge45 2.39, Ge50 2.46", "O79": "H80 0.96, Si53 1.66"}, "hirshfeld_charges_e": {"Si53": 0.18, "O79": -0.3}, "gap_eV": {"r²SCAN+rVV10": 1.49, "HSE06-D3(BJ)": 1.89}, "band_edges_from_the_vacuum_eV": {"r²SCAN+rVV10": {"highest_filled": -4.73, "lowest_empty": -3.24}, "HSE06-D3(BJ)": {"highest_filled": -4.99, "lowest_empty": -3.1}}, "dipole_e_Å": 0.22}, {"state": "the arriving gas", "is": "a molecule of HCl", "lengths_Å": {"Cl85–H86": 1.28}, "stiff_vibrations_per_cm": [2979], "bonded_neighbours_Å": {"Cl85": "H86 1.28", "H86": "Cl85 1.28"}, "hirshfeld_charges_e": {"Cl85": -0.11, "H86": 0.11}, "homo_lumo_gap_eV": {"r²SCAN+rVV10": 7.79, "HSE06-D3(BJ)": 8.3}}, {"state": "the path's start", "is": "a minimum", "energy_eV": -0.46, "lengths_Å": {"Si53–Cl85": 4.04, "O79–H86": 1.7, "Cl85–H86": 1.32, "Si53–O79": 1.69}, "stiff_vibrations_per_cm": [2078, 2344, 3776], "bonded_neighbours_Å": {"Si53": "O79 1.69, Ge46 2.39, Ge45 2.40, Ge50 2.45", "O79": "H80 0.96, Si53 1.69", "Cl85": "H86 1.32", "H86": "Cl85 1.32"}, "hirshfeld_charges_e": {"Si53": 0.17, "O79": -0.25, "Cl85": -0.11, "H86": 0.07}, "gap_eV": {"r²SCAN+rVV10": 1.5, "HSE06-D3(BJ)": 1.9}, "dipole_e_Å": 0.0}, {"state": "the saddle", "is": "a saddle", "energy_eV": 0.32, "lengths_Å": {"Si53–Cl85": 2.52, "O79–H86": 0.99, "Cl85–H86": 2.09, "Si53–O79": 1.93}, "angles_deg": {"H86–Cl85–Si53": 61, "O79–Si53–Cl85": 73, "Cl85–H86–O79": 117, "Si53–O79–H86": 105}, "stiff_vibrations_per_cm": [1466, 2087, 3300, 3644], "bonded_neighbours_Å": {"Si53": "O79 1.93, Ge46 2.39, Ge45 2.46, Ge50 2.47, Cl85 2.52", "O79": "H80 0.97, H86 0.99, Si53 1.93", "Cl85": "Si53 2.52", "H86": "O79 0.99"}, "hirshfeld_charges_e": {"Si53": 0.16, "O79": -0.14, "Cl85": -0.23, "H86": 0.15}, "gap_eV": {"r²SCAN+rVV10": 1.5, "HSE06-D3(BJ)": 1.9}, "dipole_e_Å": 0.11}, {"state": "the path's end", "is": "a minimum", "energy_eV": -0.65, "lengths_Å": {"Si53–Cl85": 2.1, "O79–H86": 0.96, "Cl85–H86": 2.44, "Si53–O79": 3.66}, "stiff_vibrations_per_cm": [1592, 2047, 3638, 3784], "bonded_neighbours_Å": {"Si53": "Cl85 2.10, Ge46 2.39, Ge45 2.39, Ge50 2.45", "O79": "H86 0.96, H80 0.97", "Cl85": "Si53 2.10", "H86": "O79 0.96"}, "hirshfeld_charges_e": {"Si53": 0.11, "O79": -0.27, "Cl85": -0.1, "H86": 0.12}, "gap_eV": {"r²SCAN+rVV10": 1.5, "HSE06-D3(BJ)": 1.9}, "dipole_e_Å": 0.27}, {"state": "the surface after the step", "is": "a minimum", "lengths_Å": {"Si53–Cl85": 2.08}, "stiff_vibrations_per_cm": [2055], "bonded_neighbours_Å": {"Si53": "Cl85 2.08, Ge46 2.38, Ge45 2.39, Ge50 2.45", "Cl85": "Si53 2.08"}, "hirshfeld_charges_e": {"Si53": 0.1, "Cl85": -0.12}, "gap_eV": {"r²SCAN+rVV10": 1.51, "HSE06-D3(BJ)": 1.91}, "band_edges_from_the_vacuum_eV": {"r²SCAN+rVV10": {"highest_filled": -4.9, "lowest_empty": -3.39}, "HSE06-D3(BJ)": {"highest_filled": -5.16, "lowest_empty": -3.25}}, "dipole_e_Å": 0.1}, {"state": "the leaving gas", "is": "a molecule of H₂O", "lengths_Å": {"O79–H86": 0.96}, "stiff_vibrations_per_cm": [1634, 3783, 3887], "bonded_neighbours_Å": {"O79": "H86 0.96, H80 0.96", "H86": "O79 0.96"}, "hirshfeld_charges_e": {"O79": -0.31, "H86": 0.15}, "homo_lumo_gap_eV": {"r²SCAN+rVV10": 7.2, "HSE06-D3(BJ)": 7.96}}]}, "structures": {"about": "Positions in Å of the reacting groups and the atoms that hold them, with the vacuum along +z. The minima and saddles are r²SCAN+rVV10's. The slab is periodic in its plane, so two bonded atoms may be printed a cell apart.", "the path's start": "Ge45 9.64 4.22 13.88; Ge46 12.36 6.98 13.93; Ge50 8.77 7.81 15.11; Si53 10.50 6.08 15.12; O79 10.80 5.78 16.76; H80 11.45 5.10 16.97; Cl85 10.94 8.25 18.50; H86 10.90 7.16 17.75", "the saddle": "Ge45 9.67 4.29 13.89; Ge46 12.41 6.99 13.96; Ge50 8.72 7.77 15.13; Si53 10.57 6.15 15.24; O79 11.12 4.87 16.57; H80 11.66 4.12 16.27; Cl85 11.16 7.45 17.31; H86 11.56 5.41 17.27", "the path's end": "Ge45 9.63 4.22 13.85; Ge46 12.38 6.98 13.98; Ge50 8.77 7.80 15.10; Si53 10.49 6.06 15.11; O79 13.91 5.56 16.31; H80 14.77 5.63 16.76; Cl85 10.80 5.52 17.13; H86 13.23 5.48 16.98"}, "run_times": ["search for the step's paths with the learned potential PET-MAD and D3(BJ) (86 atoms): 2,852 s on 16 vCPUs (AMD EPYC).", "starts for a second search with the learned potential PET-MAD and D3(BJ) (86 atoms): 381 s on 8 vCPUs (AMD EPYC).", "searches for saddles and their ends with a learned potential, and not DFT (86 atoms): 63 s on one shared H100.", "single points on a second search's paths with the learned potential PET-MAD and D3(BJ) (86 atoms): 90 s on 4 vCPUs (AMD EPYC).", "search for the lowest product with the learned potential PET-MAD and D3(BJ) (86 atoms): 73 s on 16 vCPUs (Intel Xeon).", "first guesses at the step's saddles with the learned potential PET-MAD and D3(BJ) (86 atoms): 331 s on 16 vCPUs (AMD EPYC).", "relaxations with a learned potential, and not DFT (83 atoms): 12 s on one shared H100.", "checks of the proposed structures with the learned potential PET-MAD and D3(BJ) (86 atoms): 25 s on 8 vCPUs (Intel Xeon).", "single points of a molecule or a capped cluster in HSE06-D3(BJ), ωB97M-V, r²SCAN+rVV10, in a triple-zeta basis, in PySCF, 7 runs (2 to 17 atoms): 6 to 129 s each on 8 vCPUs (AMD EPYC).", "CCSD(T) of a molecule or a capped cluster in a triple-zeta basis, with MP2 in a quadruple-zeta one, in PySCF, 5 runs (14 to 17 atoms): 297 to 883 s each on 16 vCPUs (AMD EPYC, Intel Xeon).", "CCSD(T) of a molecule or a capped cluster in a triple-zeta basis, with MP2 in a quadruple-zeta one, in PySCF, 2 runs (2 to 3 atoms): 7 to 8 s each on 8 vCPUs (AMD EPYC)."]}